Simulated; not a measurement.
{"film": "amorphous In–Si oxide (In:Si = 5:1)", "defect": "a proton", "series": "Protons in whole cells of amorphous oxides, from film to film", "method": "Plane-wave PAW DFT in our DFT code, at the one k-point (¼, ¼, ¼) and at the film's own fixed lattice. r²SCAN found the structures, with the middle of a smooth cutoff at 330 eV in the searches and then at 540 eV. HSE06, DD-PBE0 and HISS are single points at those structures, at 510 eV. DD-PBE0 has 1/ε∞ = 0.274 of exact exchange, by the film's calculated ε∞, and HISS is a double range-separated hybrid. An even number of electrons was relaxed without spin, and then tested for a lower magnetic state in r²SCAN, but not in the hybrids. \"HSE06, relaxed\" has each structure converged again in HSE06. The search alone was at the k-point (½, ½, ½). A site is named by the metals about its O in the perfect film. The proton was relaxed from three starts on every O, and from more on the lower ones, with no anneal of the film. The hydride was relaxed in holes throughout the cell, and again about the lowest. A minimum or a hop wasn't kept if its atoms that move over 0.5 Å are 20 or more, and form a chain across the cell, and so join their own images. A glass can relax for good when it's disturbed. So at low or limiting minima the defect was undone and the film relaxed, and any gain of over 0.05 eV was added back there, and at each minimum that is nearer to that film than to the first. That test can miss a gain, so a low site may still owe some of its depth to one. It can also find a gain that a form hadn't taken, which puts that form too high. At −1, H was also searched throughout the cell as a hydroxyl beside two electrons that metals trap, mostly by drawing two metals together as the O between them made way, or by making room for a lone pair on any Sn, Sb or Ge. That search was at (¼, ¼, ¼), and passed over any form whose undoing left the glass itself lower. Each such form has its own correction for images. It had no hops, so how fast it arises is unknown. The table's energies are r²SCAN single points at 540 eV on the search's structures. An O's lowest minimum may also be one that the search for hops came upon, and the low sites were searched hardest. The cell's lowest were relaxed again at 540 eV. A formation energy has the Fermi level at the same method's conduction edge, with the atoms at rest, counts O from ½O₂ and H from ½H₂, and has Kumagai and Oba's correction for a charge's images, as the mean over the cell's converged structures at that charge. The level is the Fermi level at which the lowest forms that were found at the two charges tie, wherever they lie in the cell. It's counted from that edge, so one in the gap is negative. Lengths, charges and harmonic wavenumbers are r²SCAN's. A metal counts as bonded to O and to H within 2.65 and 2.45 Å for In and 2.15 and 1.95 Å for Si. A bond to O is broken or made if it passes that by 0.15 Å on both sides.", "film's_making": "The film is modelled by 6 cubic and periodic cells of 155 atoms, with no surface and no hydrogen of their own. They're fully oxidised (In at +3, Si at +4), so no cation dopes them, and they have no carriers. A learned potential cooled each from a melt, at 30 K/ps from 1,900 to 700 K, at no pressure. Its cations began mixed at random, and cells so small can't show whether they would separate. r²SCAN relaxed the cells to zero pressure, though a cube keeps a shear stress, mostly of 1 to 2 GPa, and aged them: it put a vacancy (neutral, and +2) or a proton at each O, or a hydride beside each metal atom, relaxed, undid that and relaxed again, and kept forms that were over 0.04 eV lower with no O–O or metal–metal bond. A wider search can still find lower ones. A sputtered or ALD film isn't made so, and its structure may differ.", "known_errors": "The following tests are of the same methods in amorphous In–Ga–Zn oxides, and not in this film. In six cells of different compositions, r²SCAN's search for the proton went on with more starts at every O and about 70% more hops, which lowered the lowest site in one, by 0.06 eV. An anneal by a learned potential, of 32 ps at up to 900 K, then led to a deeper site in two, by 0.12 and 0.18 eV (9 and 15% of the long-range barrier), or in all six, by up to 0.5, if changes that span the cell count. None of those cells was of lowered density. Some of a site's depth in a hybrid may be a gain of the film's that r²SCAN lacks. The remaining tests were of defects at single sites in such films. Forms in five compositions were relaxed again in cells eight times as large, in r²SCAN at the lower cutoff and with no new search. Some bare vacancies then gave their electrons to the band, and fell by 0.4 to 1.5 eV (30% of r²SCAN's gap or more), so the small cell can hold forms that a film wouldn't. They were all three neutral ones whose filled level lay within 0.3 eV of the conduction edge, three of 13 from there to 0.7, and seven of nine at +1 within 0.6, but none of 13 deeper forms. With electrons kept at the defect, 39 levels moved by 0.05 eV (root mean square; 4% of that gap), and 81 formation energies by 0.06, but 20 others, in which more than five atoms move over 0.5 Å, by 0.18 (15%). At the same structures, 16 r²SCAN levels differed in VASP by 0.04 eV, and 40 formation energies by 0.07 (root mean squares; 3 and 5% of the gap). From each method's conduction edge, 29 levels lay on average 0.57 eV higher in r²SCAN than in the RPA with G₀W₀'s edge, and 0.40 higher in HSE06 (19 and 14% of G₀W₀'s gap). DD-PBE0's and HISS's differed from the RPA's by 2 and 5% of it (root mean squares), though their gaps are 17% wider. Those tests were made before the hydroxyl was searched at −1. With about twice the starts its energy stayed within 0.05 eV at 17 of 24 sites, fell at six, by up to 0.3 eV (about 25% of r²SCAN's gap), and rose at one, by 0.4. A site then also starts from the whole cell's other minima, which lowered about one in eight, by a median of 0.3 eV and up to 1.2. Others may be missed by as much. In cells eight times as large, 20 forms with two electrons trapped beside one H were relaxed again too. Five of the nine whose filled level lay over r²SCAN's conduction edge or within 0.3 eV of it gave them to the band, but none of 11 deeper ones. With their electrons kept, their levels moved by 0.05 eV (root mean square; 3% of r²SCAN's gap). With the hydroxyl, 13 r²SCAN levels differed in VASP by 0.02 eV (2% of the gap), and 11 lay on average 0.57 eV over the RPA's, HSE06's 0.36 over, DD-PBE0's 0.04 under and HISS's 0.06 over (19, 12, 1 and 2% of G₀W₀'s gap). The correction for images puts its whole charge at the H, which by a model of two point charges lowers its level by about 0.02 eV.", "lab_check": "Nothing that this method gives for defects in this film has been checked against measurements. Against six measured amorphous oxides with Sn or Mg, HSE06's gaps were on average 31% too narrow, and HISS's and DD-PBE0's 12 and 15% off (root mean squares). What follows is of the same method in oxides of In, Ga and Zn alone. We found no measured thermodynamic level or formation energy of this defect in an amorphous film, so those and their trends with composition are unchecked. r²SCAN and HSE06 make H a shallow donor in crystalline ZnO, In₂O₃ and β-Ga₂O₃, as H or muonium is observed to be, while DD-PBE0 and HISS put its (+1/−1) level 0.3 eV under β-Ga₂O₃'s conduction edge. In dense amorphous InGaZnO₄ each method makes the lowest H⁺ stabler than the lowest H⁻ up to the conduction edge, in all eight cells, and in HSE06 no neutral atom was stable at any of 58 sites, as measured carriers and muons imply. A hydroxyl beside two trapped electrons, which was searched after that check, is stabler than the cell's lowest H⁺ at the edge in one of them in DD-PBE0 and HISS, and in none in r²SCAN or HSE06. With no bar set, H⁻'s filled level there (at the 50 or so sites where it stood out from the valence band) was on average 27% shallower in HSE06 than a measured state that grows with H but may be OH's, and 3 to 6% deeper in HISS and DD-PBE0. Five of hydrogen's harmonic wavenumbers in crystalline ZnO and In₂O₃ were 5.3% from measured ones in r²SCAN (root mean square, with the stretches' anharmonicity taken out), which just misses our bar of 5%. HSE06's gap of amorphous InGaZnO₄ is 21% under measured ones, and DD-PBE0's and HISS's are 8 to 9% over.", "cell": {"name": "cell 2", "atoms": "In50 Si10 O95", "side_Å": 12.71, "film's_density_g/cm³": 6.14, "defects_per_cm³": "5e+20"}, "table_in_r²SCAN": {"columns": "the O and its metals; and at its lowest minimum, H's distances to that O and to the next in Å, the furthest move of an atom of the film in Å, and the energy. Energies are in eV, over the table's lowest.", "rows": ["60 In3 0.979 2.09 0.2 0.24", "61 In3 0.979 2.14 0.6 0.68", "62 In4 0.969 2.42 0.9 1.08", "63 In3Si 1.012 1.61 0.3 1.40", "64 In4 1.027 1.54 0.9 1.11", "65 In3 0.975 1.97 0.2 0.20", "66 In3 1.007 1.59 0.9 0.42", "67 In4 0.997 1.58 0.2 0.91", "68 In3 0.974 2.21 0.3 0.31", "69 In4 0.986 1.72 0.2 0.96", "70 In2Si 1.044 1.55 0.8 0.88", "71 In4 0.976 2.42 0.6 1.40", "72 In2Si 1.029 1.64 0.4 0.98", "73 In2Si 1.023 1.53 0.6 0.69", "74 In2Si 1.015 1.66 0.8 1.75", "75 In2Si 0.971 2.25 0.2 1.44", "77 In4 1.027 1.57 0.7 1.73", "78 In4 0.971 2.22 0.6 1.53", "79 In2Si 1.006 1.59 0.6 0.69", "81 In2Si 1.007 1.63 0.7 1.51", "82 In2Si 1.011 1.57 0.4 1.73", "83 InSi2 1.043 1.52 0.6 2.20", "84 In4 0.985 1.74 0.8 0.37", "86 In3 0.983 1.82 0.8 0.91", "87 In4 0.982 1.82 0.5 1.27", "88 In3 0.965 2.55 0.5 0.54", "90 In3 0.978 2.00 0.6 0.49", "91 In4 0.996 1.58 0.9 0.71", "92 In3 0.991 1.83 0.7 0.58", "93 In4 0.983 1.91 0.6 1.57", "94 In3 0.976 1.76 3.3 0.29", "95 In3 0.987 1.74 0.2 0.76", "96 In4 0.978 2.18 0.7 0.84", "97 In2Si 1.019 1.54 0.8 1.36", "98 In5 1.051 1.44 0.2 1.42", "99 In3 0.982 1.71 1.4 0.00", "100 In4 0.973 2.27 0.7 1.45", "101 In2Si 1.042 1.48 0.4 0.87", "102 In3 0.966 2.49 0.2 0.77", "103 In3 0.969 2.29 0.7 0.64", "104 In2Si 1.008 1.63 0.9 1.07", "105 In2Si 0.973 2.59 0.3 1.89", "106 In4 0.969 2.29 0.5 1.06", "107 In3 0.989 1.67 1.6 0.32", "108 In4 1.006 1.59 0.8 1.29", "109 In2Si 1.009 1.68 0.4 1.61", "112 In3 0.991 2.01 0.3 0.73", "113 In4 1.002 1.56 1.5 0.86", "114 In2Si 1.060 1.49 0.6 0.95", "115 In4 1.010 1.61 0.4 0.77", "116 In4 0.981 1.96 0.6 1.12", "117 In3 0.983 2.04 0.3 0.61", "118 InSi 1.019 1.49 0.7 1.16", "119 In4 0.985 1.76 0.4 0.77", "120 In3 0.973 2.36 0.3 1.00", "121 In2Si 0.991 1.76 0.3 0.95", "122 In4 0.981 1.76 1.0 0.20", "123 In5 1.038 1.45 0.7 1.01", "124 In2Si 1.015 1.53 0.4 1.26", "125 In3 0.993 1.74 0.6 0.95", "127 In2Si 1.017 1.70 0.4 1.85", "128 In2Si 0.985 1.97 0.2 1.64", "129 In4 0.982 2.25 0.8 1.48", "130 In2Si 1.072 1.35 0.7 1.42", "131 In2Si 0.975 2.09 0.3 0.71", "132 In4 0.971 2.04 0.8 0.79", "133 In4 0.994 1.81 0.8 1.35", "134 In3 0.976 2.29 0.4 0.18", "135 In4 0.970 2.28 1.0 0.45", "137 In2Si 1.067 1.43 0.3 1.32", "138 In2Si 1.009 1.74 0.4 0.92", "139 In3 0.977 2.20 0.6 0.59", "140 In2Si 1.011 1.64 0.7 1.52", "141 In4 0.993 1.67 0.5 1.48", "142 In4 0.983 2.02 0.8 1.18", "143 In3 0.979 1.88 0.3 0.38", "144 In2Si 1.031 1.62 0.7 1.23", "145 In2Si 0.980 1.90 0.3 1.07", "146 In3 0.995 1.76 0.7 0.61", "147 In2Si 1.027 1.48 0.5 1.24", "148 In3 0.974 2.08 0.4 0.77", "149 In4 0.974 2.21 0.6 0.71", "150 In4 0.989 1.74 0.4 0.57", "151 In4 0.976 1.87 0.5 1.09", "152 In3 1.007 1.58 1.1 0.91", "153 In4 0.982 1.86 0.6 1.21", "154 In2Si 0.983 1.97 0.7 1.14"], "mean_eV": 0.99, "standard_deviation_eV": 0.45, "mean_by_metals_eV": {"In3": "0.56 at 25 sites", "In4": "1.04 at 30 sites", "In2Si": "1.25 at 27 sites"}}, "O_on_which_no_minimum_was_kept": {"In2Si": 5, "In4": 1, "Si2": 1, "InSi2": 1}, "cell's_gap_eV": {"r²SCAN": 1.44, "HSE06": 2.38, "DD-PBE0": 3.3, "HISS": 3.27, "HSE06, relaxed": 2.4}, "lowest_at_charge_+1": [{"site": "O 99 (In3)", "its_metals_in_the_perfect_film_(and_how_many_O_each_has)": "In at 2.07 Å (5 O), In at 2.08 Å (5 O), In at 2.14 Å (5 O)", "hydrogen_is": "a hydroxyl", "hydrogen": [{"nearest_O_Å": 0.982, "next_O_Å": 1.71, "between_those_O_Å": 2.63, "nearest_O's_metals": "In at 2.08 Å (5 O), In at 2.14 Å (6 O)", "Bader_charge_e": 0.64}], "H's_wavenumbers_cm⁻¹": [3378, 946, 805], "film's_change": {"furthest_move": "In by 1.43 Å", "move_over_0.5_Å": "1 In and 5 O", "bonds_broken": "5 In–O", "bonds_made": "5 In–O"}, "atoms_within_3.5_Å_xyz": "H 0.00 0.00 0.00; O -0.17 0.17 0.95; O 0.11 0.43 -1.65; O -0.10 -2.29 -0.81; In -1.47 1.77 1.20; O 2.65 -0.73 -0.24; Si 1.40 1.26 -2.06; In -1.19 -0.86 -2.45; In -0.75 -1.14 2.53; O 1.87 2.11 -0.73; In 1.70 -2.49 0.27; O -2.06 -2.27 0.96; O -1.59 2.75 -0.67; O 1.07 -2.13 2.23; In 3.05 1.12 0.66; O -2.92 -0.35 -1.54; Si -1.44 -3.05 -0.32", "formation_energy_eV": {"r²SCAN": -1.48, "HSE06": -1.49, "DD-PBE0": -1.13, "HISS": -1.3, "HSE06, relaxed": -1.44}}, {"site": "O 99 (In3)", "its_metals_in_the_perfect_film_(and_how_many_O_each_has)": "In at 2.07 Å (5 O), In at 2.08 Å (5 O), In at 2.14 Å (5 O)", "hydrogen_is": "a hydroxyl", "hydrogen": [{"nearest_O_Å": 0.994, "next_O_Å": 1.69, "between_those_O_Å": 2.63, "nearest_O's_metals": "In at 2.16 Å (5 O), In at 2.28 Å (5 O), In at 2.31 Å (6 O)", "Bader_charge_e": 0.64}], "H's_wavenumbers_cm⁻¹": [3189, 1108, 860], "film's_change": {"furthest_move": "O by 0.76 Å", "move_over_0.5_Å": "3 O and 1 In", "bonds_broken": "3 In–O", "bonds_made": "3 In–O"}, "atoms_within_3.5_Å_xyz": "H 0.00 0.00 0.00; O -0.06 0.23 0.97; O 0.22 0.32 -1.65; O -0.17 -2.31 -0.74; In 2.03 1.14 1.09; O 2.49 -0.67 0.01; In -1.58 1.74 1.26; Si 1.47 1.20 -2.07; In -1.19 -0.86 -2.42; O 1.85 2.08 -0.74; In -0.84 -1.20 2.61; In 1.60 -2.54 0.34; O -1.60 2.68 -0.63; O -2.88 -0.33 -1.47; O -2.13 -2.27 1.01; O 0.97 -2.18 2.30; Si -1.51 -3.07 -0.26; O 0.14 2.67 2.18", "formation_energy_eV": {"r²SCAN": -1.37, "HSE06": -1.23, "DD-PBE0": -0.84, "HISS": -0.91, "HSE06, relaxed": -1.21}, "notes": ["Converging it again in HSE06 moved an atom by 0.7 Å, to the same structure as another site, so the two count once in relaxed HSE06."]}, {"site": "O 99 (In3)", "its_metals_in_the_perfect_film_(and_how_many_O_each_has)": "In at 2.07 Å (5 O), In at 2.08 Å (5 O), In at 2.14 Å (5 O)", "hydrogen_is": "a hydroxyl", "hydrogen": [{"nearest_O_Å": 0.994, "next_O_Å": 1.68, "between_those_O_Å": 2.61, "nearest_O's_metals": "In at 2.16 Å (5 O), In at 2.30 Å (6 O), In at 2.33 Å (5 O)", "Bader_charge_e": 0.64}], "H's_wavenumbers_cm⁻¹": [3178, 1126, 855], "film's_change": {"furthest_move": "O by 0.73 Å", "move_over_0.5_Å": "3 O and 1 In", "bonds_broken": "3 In–O", "bonds_made": "3 In–O"}, "atoms_within_3.5_Å_xyz": "H 0.00 0.00 0.00; O 0.00 0.22 0.97; O 0.05 0.38 -1.63; O -0.17 -2.32 -0.78; In 2.18 1.04 0.98; In -1.54 1.72 1.22; O 2.54 -0.73 -0.11; Si 1.34 1.19 -2.08; O 1.79 2.07 -0.76; In -1.26 -0.90 -2.44; In -0.82 -1.21 2.57; In 1.63 -2.55 0.27; O -1.60 2.70 -0.65; O -2.12 -2.27 0.98; O 0.99 -2.19 2.24; O -2.97 -0.38 -1.51; Si -1.51 -3.08 -0.29; O 0.09 2.70 2.18", "formation_energy_eV": {"r²SCAN": -1.34, "HSE06": -1.27, "DD-PBE0": -0.89, "HISS": -1.0, "HSE06, relaxed": -1.21}}], "lowest_H⁻_at_charge_−1,_from_150_starts": [{"hydrogen_is": "H on metal", "hydrogen": [{"nearest_O_Å": 2.727, "its_metals": "In at 1.85 Å (5 O)", "Bader_charge_e": -0.46}], "H's_wavenumbers_cm⁻¹": [1339, 652, 591], "film's_change": {"furthest_move": "In by 0.39 Å", "bonds_made": "1 In–O"}, "atoms_within_3.5_Å_xyz": "H 0.00 0.00 0.00; In 0.35 1.67 0.73; In -0.89 -2.12 -0.87; In 0.62 -1.39 2.26; O 0.61 0.61 2.59; O -1.51 -0.50 -2.26; O 2.00 -0.26 -1.92; O -2.57 -1.23 -0.02; O -1.65 2.19 1.15; O -0.05 -2.81 0.95; O 2.52 1.57 -0.19; In -2.83 0.04 1.63; In 1.63 1.92 -2.08; O 0.19 3.12 -0.95; O 2.86 -1.18 1.50; O -1.57 -1.18 2.85", "formation_energy_eV": {"r²SCAN": 0.58, "HSE06": 0.49, "DD-PBE0": 0.08, "HISS": 0.11, "HSE06, relaxed": 0.42}}, {"hydrogen_is": "H on metal", "hydrogen": [{"nearest_O_Å": 2.722, "its_metals": "In at 1.90 Å (5 O), In at 1.90 Å (5 O)", "Bader_charge_e": -0.48}], "H's_wavenumbers_cm⁻¹": [1612, 669, 547], "film's_change": {"furthest_move": "O by 2.13 Å", "move_over_0.5_Å": "2 O", "bonds_broken": "2 In–O", "bonds_made": "4 In–O"}, "atoms_within_3.5_Å_xyz": "H 0.00 0.00 0.00; In 0.47 1.60 0.92; In -0.29 -1.66 -0.89; O 2.45 1.11 0.39; O -2.43 -1.42 -0.20; O -0.95 -0.55 -2.60; O -0.11 -2.62 1.08; O -1.52 1.93 1.43; O 0.50 2.60 -1.08; O 1.97 -1.47 -1.58; In -0.59 1.45 -2.51; O -1.07 -0.61 2.73; In -2.82 -0.25 1.59; Si -0.23 -2.00 2.60; In 3.37 -0.72 -0.12; In 2.46 1.94 -1.54", "formation_energy_eV": {"r²SCAN": 0.69, "HSE06": 0.6, "DD-PBE0": 0.21, "HISS": 0.27, "HSE06, relaxed": 0.55}}], "level_(+1/−1)_with_H⁻_alone_at_−1,_from_the_conduction_edge_eV": {"r²SCAN": 1.03, "HSE06": 0.99, "DD-PBE0": 0.61, "HISS": 0.71, "HSE06, relaxed": 0.93}, "methods_agree_on_its_sign": true, "lowest_hydroxyls_beside_two_trapped_electrons_at_charge_−1,_from_239_starts": [{"hydrogen_is": "a hydroxyl", "hydrogen": [{"nearest_O_Å": 0.981, "next_O_Å": 1.76, "between_those_O_Å": 2.73, "nearest_O's_metals": "In at 2.22 Å (6 O), In at 2.26 Å (6 O), In at 2.39 Å (6 O)", "Bader_charge_e": 0.61}], "trapped_electrons": {"of_the_highest_filled_level": "In with 3 O has 24% (and gains 0.70 e), In with 4 O has 15% (and gains 0.41 e)", "closest_of_those_metals": "In–In at 2.78 Å, against 3.22 in the perfect film"}, "H's_wavenumbers_cm⁻¹": [3406, 1081, 802], "film's_change": {"furthest_move": "O by 4.33 Å", "move_over_0.5_Å": "4 O and 1 In", "bonds_broken": "5 In–O", "bonds_made": "6 In–O"}, "atoms_within_3.5_Å_xyz": "H 0.00 0.00 0.00; O -0.79 0.07 0.58; O 1.21 -0.30 -1.25; O 1.48 1.90 0.29; In -1.90 -1.72 -0.23; In -0.64 2.15 1.34; O 1.91 -0.83 1.98; In -0.37 -0.97 2.69; In 2.92 0.21 0.03; In 0.55 2.50 -1.53; Si 1.01 -0.34 -2.87; O -0.53 -2.65 -1.50; O -2.62 -0.15 -1.68; O -1.13 -2.54 1.60; In 1.55 -2.64 -1.19; O -0.38 1.03 3.13; O -0.52 -0.06 -3.33", "formation_energy_eV": {"r²SCAN": -0.16, "HSE06": -0.41, "DD-PBE0": -0.79, "HISS": -0.67, "HSE06, relaxed": -0.43}, "notes": ["The film doesn't go back once this form is undone, but in r²SCAN stays 0.15 eV over where it began, which could hide a gain of its own."]}], "that_level_with_the_lower_of_H⁻_and_a_hydroxyl_beside_two_trapped_electrons_eV": {"r²SCAN": 0.66, "HSE06": 0.54, "DD-PBE0": 0.17, "HISS": 0.32, "HSE06, relaxed": 0.5}, "methods_agree_on_that_one's_sign": true, "notes": ["The defect was undone at 83 minima of charge +1, and the film gained under 0.05 eV at each."], "run_times": ["rough r²SCAN relaxations of a search, in our DFT code, 140 runs (155 to 156 atoms): 75 to 2,992 s each on 4 vCPUs (AMD EPYC, Intel Xeon).", "r²SCAN single points at the search's sites, with the search for lower states, in our DFT code, 4 runs (156 atoms): 72 to 113 s each on one H100.", "r²SCAN relaxation and single point, in our DFT code, 12 runs (155 to 156 atoms): 164 to 988 s each on 8 vCPUs (AMD EPYC, Intel Xeon).", "single points in HSE06, DD-PBE0, HISS, with the search for lower states, in our DFT code, 17 runs (155 to 156 atoms): 38 to 83 s each on one H100.", "HSE06 relaxation and single point, in our DFT code, 11 runs (155 to 156 atoms): 20 to 38 s each on one H100.", "single points in r²SCAN, HSE06, DD-PBE0, HISS, with the search for lower states, in our DFT code (155 atoms): 157 s on one H100.", "single points in HSE06, with the search for lower states, in our DFT code (155 atoms): 50 s on one H100.", "the whole cell's rough r²SCAN force constants, by finite differences, in our DFT code, 13 runs (156 atoms): 105 to 152 s each on one H100.", "r²SCAN saddle search and single point, in our DFT code, 6 runs (156 atoms): 257 to 790 s each on 8 vCPUs (AMD EPYC, Intel Xeon).", "HSE06 saddle search and single point, in our DFT code, 5 runs (156 atoms): 28 to 36 s each on one H100.", "the molecule H₂ in each method, in our DFT code (2 atoms): 158 s on 8 vCPUs (AMD EPYC).", "r²SCAN force constants by finite differences, in our DFT code, 10 runs (156 atoms): 346 to 782 s each on 8 vCPUs (AMD EPYC, Intel Xeon)."]}